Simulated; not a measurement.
{"formula": "Mg3In4Sn", "space_group": "C2/m", "property": "Bader charges", "method": {"name": "r²SCAN, with Bader's analysis of the density", "program": "our DFT code", "known_error": "In our tests on over 100 crystals, our DFT code's and VASP's mean charges of an element differed by 0.01 e in the median, and by about 0.3 e at most, in perchlorates, where our DFT code's match a calculation with all the electrons."}, "notes": ["Sites are numbered by element in the order of the structure's list, and are given only where an element's atoms differ by 0.05 e or more.", "A Bader charge is not an oxidation state: in a salt it's usually smaller, and in an alloy it also counts how the atoms share the space.", "Our own script averages the atoms' charges, and gives any maximum of the density on a bond between two like atoms of a non-metal or metalloid to those atoms.", "Electrons between the atoms, as in an electride, count as an atom's unless the density has a maximum there.", "The values leave out spin–orbit coupling."], "values": {"mean_charges_e": {"Mg": 1.42, "In": -0.82, "Sn": -0.98}, "charges_of_unlike_sites_e": {"Mg1": 1.53, "Mg2": 1.37, "In1": -1.23, "In2": -0.41}, "mean_basin_volumes_Å3": {"Mg": 8.3, "In": 34.8, "Sn": 37.5}}, "structure": {"cell": {"a": 25.968, "b": 3.227, "c": 4.861, "beta": 98.39}, "sites": [["Mg", "2a", 0, 0, 0], ["Mg", "4i", 0.2128, 0, 0.2265], ["In", "4i", 0.3296, 0, 0.3054], ["In", "4i", 0.3996, 0, 0.8586], ["Sn", "2d", 0, 0.5, 0.5]], "relaxed_in": "r²SCAN", "starting_structure": "a calculated one from the Alexandria database"}, "ground_state": {"method": "r²SCAN", "program": "our DFT code", "energy_above_hull_meV_per_atom": 112, "magnetic_order": "none"}, "notes_on_the_results": {"notes": ["The remaining notes are on the crystal's structure and ground state.", "Another structure of this formula, one from Alexandria in space group C2/m too but with its atoms arranged differently, lies 49 meV per atom below the crystal."]}, "run_times": {"this_property": ["Our DFT code, r²SCAN single point with Bader charges (8 atoms, 450 k-points): 14 s on 16 vCPUs (Intel Xeon)."]}}